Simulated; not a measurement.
{"material": "amorphous Al₁O₀.₆N₀.₆ on monolayer MoS₂", "family": "amorphous insulators on monolayer channels", "design": {"channel": "MoS2", "host": "Al", "guest": "Al", "share": 0.1, "nitrogen": 0.5}, "what": "one periodic stack of amorphous Al₁O₀.₆N₀.₆ and monolayer MoS₂, with two interfaces", "formula": "Al69Mo12H8N43O43S24", "method": "A stack is periodic, with one perfect trigonal prismatic sheet of 12 formula units between the two faces of a film of the insulator. The film was melted and quenched alone by the learned potential PET-MAD, with every mass set to 25 u, and four hydrogens on each face, which extra anions balance (two H₂O in an oxide). Restraints kept it within 21 Å, the anions apart, and each hydrogen on an anion near its face. That potential, with D3's dispersion, laid the sheet on the film and set the stack's height. Then r²SCAN+rVV10 relaxed its atoms for up to about eight steps at Γ, and r²SCAN at one other k-point lined up the sheet and the film's middle by the potentials at their atoms. The insulator's edges are medians over 6 cells of the glass alone, which PET-MAD quenched and r²SCAN relaxed. They are from PBE0 with 1/ε∞ of exact exchange, in one snapshot of PET-MAD's zero-point and 300 K vibrations. The sheet is cut from the 2H crystal, as r²SCAN+rVV10 relaxes that. Its edges are the free sheet's in HSE06, each moved as spin–orbit coupling moves r²SCAN's. The code is our DFT code, but for the crystal, the spin–orbit shifts and the glass's ε∞, which are VASP's.", "check_against_measurements": {"summary": "This method failed its check, against 20 barriers for holes by photoemission on MoS₂ and WS₂ of one or more layers. A change of insulator was 1.31 eV off (root mean square), where 0.5 was allowed and predicting no change gives 1.28. The values were 1.0 eV off, and the worst, one each of TiO₂ and ZnO, 2.5 eV. Three changes of channel on silica were 0.95 eV off, against 0.57. Six conduction edges by internal photoemission were from 0.4 eV too low to 1.4 eV too high. These figures are from before hydrogen was tethered to the anions in the melt. The channel's gap, which the barrier for electrons subtracts, is unchecked, as are the density, the permittivity and the bonds.", "properties": {}}, "caveats": ["The barriers rest on the dipoles of the film's faces, which the potential and the assumed amount of hydrogen set, and the standard errors leave that out. The potential feels no long-range field, and nothing keeps a film unpolarised. So a stack's barriers are for the film's middle, between faces whose own can differ by 2 eV. An insulator that is grown on a sheet may meet it quite differently, and its screening of the sheet's gap isn't included.", "A stack has a gap if r²SCAN gives it over 0.3 eV at its one k-point. The others are averaged in, and the mean is unsound if they are the majority.", "By our own rule, a cell is partly crystallised if its cations' strongest Bragg peak is over half a perfect crystal's. Glassy ones have 0.15 to 0.4 of it, and some lie between.", "The hybrid's gaps of these glasses can miss those of real films by about 2 eV either way. Silica's is 9.9 eV against a measured 8.9 (Afanas'ev and Stesmans, 2000).", "The quick quench leaves defects in some films, such as molecules of water, or silicon with under four anions."], "against_photoemission": "This very pair wasn't compared. In the check's Al₂O₃ on monolayer MoS₂, the insulator's conduction edge over the channel's valence edge is 0.31 eV above one group's measured value, and the barrier for holes is 0.61 eV below one group's measured value. In the check's Al₂O₃ on multilayer MoS₂, the barrier for holes is within 0.1 eV of the median of 2 series of measurements (whose values span 0.0 eV). Nitrogen moves the valence edge, and this design may miss by another amount.", "this_stack": {"electron_barrier_ev": 1.937, "hole_barrier_ev": 0.666, "r2scan_gap_at_one_k_point_ev": 0.596}, "mean_of_all_stacks": {"electron_barrier_ev": 1.846, "hole_barrier_ev": 0.762, "percent_with_a_gap": 87.5}, "partly_crystallised": false, "strongest_bragg_peak_of_the_cations": 0.278, "closest_pair_across_without_hydrogen": {"atoms": "S–Al", "angstrom": 2.6}, "hydrogens_on_no_anion": 0, "oxygens_with_two_or_more_hydrogens": 0, "quench_ps": 14.4, "structure_from_learned_potential": {"lattice_angstrom": [[11.0, 0.0, 0.0], [-5.5, 9.526, 0.0], [0.0, 0.0, 26.448]], "sites_fractional": [["Mo", 0.1911, 0.7047, 0.0609], ["S", 0.8567, 0.3692, 0.0025], ["S", 0.8603, 0.3753, 0.1199], ["Mo", 0.3597, 0.0368, 0.0614], ["S", 0.0247, 0.7032, 0.0015], ["S", 0.0243, 0.7041, 0.1195], ["Mo", 0.1931, 0.2039, 0.0608], ["S", 0.8573, 0.8702, 0.0023], ["S", 0.8594, 0.8678, 0.1202], ["Mo", 0.358, 0.5373, 0.0614], ["S", 0.0248, 0.2025, 0.0027], ["S", 0.0286, 0.2067, 0.12], ["Mo", 0.5247, 0.8702, 0.0639], ["S", 0.1915, 0.5375, 0.0023], ["S", 0.1907, 0.5392, 0.1194], ["Mo", 0.5255, 0.37, 0.0614], ["S", 0.1931, 0.0371, 0.002], ["S", 0.1906, 0.0342, 0.1181], ["Mo", 0.6914, 0.7029, 0.0613], ["S", 0.3599, 0.3715, 0.0023], ["S", 0.3591, 0.3706, 0.1198], ["Mo", 0.8614, 0.0364, 0.0626], ["S", 0.5247, 0.7065, 0.0039], ["S", 0.5247, 0.7018, 0.121], ["Mo", 0.6926, 0.2057, 0.063], ["S", 0.3604, 0.8706, 0.0037], ["S", 0.356, 0.8699, 0.121], ["Mo", 0.858, 0.5379, 0.0607], ["S", 0.5271, 0.2037, 0.003], ["S", 0.524, 0.2041, 0.1209], ["Mo", 0.0241, 0.8687, 0.0602], ["S", 0.6907, 0.5364, 0.0022], ["S", 0.6916, 0.537, 0.1201], ["Mo", 0.0248, 0.371, 0.061], ["S", 0.6937, 0.0378, 0.0061], ["S", 0.6975, 0.0405, 0.1224], ["N", 0.9219, 0.1076, 0.643], ["Al", 0.23, 0.206, 0.7191], ["Al", 0.2778, 0.4069, 0.6406], ["O", 0.4183, 0.9987, 0.7066], ["Al", 0.2986, 0.1415, 0.5963], ["N", 0.9983, 0.898, 0.4743], ["N", 0.3659, 0.6227, 0.8758], ["Al", 0.8066, 0.3688, 0.2633], ["O", 0.9615, 0.4715, 0.3053], ["O", 0.0277, 0.3191, 0.3865], ["O", 0.6529, 0.6756, 0.9124], ["O", 0.9813, 0.311, 0.5631], ["Al", 0.5092, 0.7339, 0.6628], ["Al", 0.8433, 0.9416, 0.6774], ["Al", 0.5115, 0.4422, 0.6966], ["N", 0.5838, 0.9033, 0.3387], ["O", 0.2, 0.9695, 0.3855], ["O", 0.7857, 0.4247, 0.5762], ["Al", 0.1022, 0.6382, 0.4661], ["Al", 0.9785, 0.9107, 0.7767], ["O", 0.8148, 0.4164, 0.7662], ["Al", 0.2573, 0.69, 0.3657], ["N", 0.9179, 0.5836, 0.4841], ["O", 0.4467, 0.5471, 0.663], ["Al", 0.9412, 0.5799, 0.8011], ["Al", 0.7731, 0.009, 0.5966], ["N", 0.5988, 0.3578, 0.6626], ["N", 0.3221, 0.9669, 0.5975], ["Al", 0.3678, 0.4747, 0.8387], ["Al", 0.7871, 0.4117, 0.4548], ["O", 0.0938, 0.6127, 0.4012], ["O", 0.9001, 0.0202, 0.2276], ["Al", 0.573, 0.8236, 0.3986], ["N", 0.3568, 0.5577, 0.7786], ["N", 0.2196, 0.1514, 0.2289], ["Al", 0.9823, 0.7347, 0.6468], ["Al", 0.1818, 0.8064, 0.5622], ["N", 0.1559, 0.4569, 0.6748], ["Al", 0.2249, 0.9213, 0.315], ["O", 0.4002, 0.8609, 0.8057], ["N", 0.9423, 0.7362, 0.7723], ["O", 0.7227, 0.4601, 0.2423], ["O", 0.8291, 0.2732, 0.4702], ["O", 0.471, 0.7326, 0.2419], ["Al", 0.0957, 0.2087, 0.367], ["O", 0.5736, 0.5266, 0.5731], ["O", 0.5338, 0.8044, 0.7255], ["Al", 0.921, 0.0175, 0.4585], ["Al", 0.3523, 0.5798, 0.2668], ["O", 0.1438, 0.7544, 0.6694], ["O", 0.1565, 0.7446, 0.3257], ["N", 0.2623, 0.5448, 0.3307], ["N", 0.3894, 0.008, 0.2825], ["Al", 0.2559, 0.2791, 0.4592], ["N", 0.6545, 0.7694, 0.8216], ["O", 0.1407, 0.0587, 0.7607], ["O", 0.6898, 0.238, 0.3079], ["Al", 0.484, 0.214, 0.49], ["O", 0.8618, 0.5751, 0.6787], ["N", 0.2202, 0.8204, 0.4925], ["Al", 0.3485, 0.5992, 0.4648], ["N", 0.0914, 0.2393, 0.2989], ["O", 0.6881, 0.7073, 0.2914], ["Al", 0.7063, 0.6516, 0.354], ["Al", 0.7, 0.0945, 0.4916], ["Al", 0.9281, 0.5869, 0.5542], ["Al", 0.2903, 0.6699, 0.8157], ["Al", 0.1729, 0.4689, 0.7499], ["Al", 0.5645, 0.7508, 0.8832], ["N", 0.1515, 0.5055, 0.4813], ["Al", 0.0141, 0.3323, 0.4537], ["O", 0.7084, 0.6794, 0.4778], ["Al", 0.527, 0.016, 0.8424], ["Al", 0.6521, 0.3237, 0.3587], ["Al", 0.5457, 0.6769, 0.7669], ["Al", 0.3209, 0.8855, 0.6578], ["Al", 0.8101, 0.1096, 0.2212], ["O", 0.9789, 0.036, 0.3897], ["N", 0.2627, 0.2751, 0.8413], ["N", 0.5594, 0.9249, 0.8989], ["Al", 0.0431, 0.067, 0.2646], ["N", 0.5331, 0.1837, 0.829], ["Al", 0.6919, 0.2375, 0.7879], ["Al", 0.8188, 0.6765, 0.7217], ["Al", 0.7, 0.6141, 0.8585], ["N", 0.1085, 0.6109, 0.5796], ["N", 0.3069, 0.1417, 0.464], ["Al", 0.0852, 0.2211, 0.5539], ["Al", 0.5691, 0.0474, 0.3043], ["N", 0.4171, 0.2886, 0.7443], ["N", 0.4235, 0.4545, 0.2816], ["Al", 0.995, 0.2699, 0.6814], ["Al", 0.6695, 0.8102, 0.5053], ["O", 0.5293, 0.4679, 0.8371], ["Al", 0.8271, 0.2884, 0.5944], ["N", 0.4704, 0.7209, 0.5173], ["Al", 0.517, 0.9457, 0.7509], ["Al", 0.3894, 0.4754, 0.3528], ["O", 0.8685, 0.3255, 0.6601], ["O", 0.3616, 0.7485, 0.6453], ["O", 0.6458, 0.4731, 0.3358], ["N", 0.6757, 0.054, 0.7961], ["Al", 0.0123, 0.9039, 0.3682], ["Al", 0.6149, 0.8351, 0.2797], ["Al", 0.6054, 0.3941, 0.5928], ["Al", 0.772, 0.3877, 0.6963], ["O", 0.8981, 0.8171, 0.6733], ["Al", 0.4931, 0.1976, 0.705], ["Al", 0.6155, 0.5126, 0.2721], ["N", 0.2833, 0.293, 0.3859], ["O", 0.0729, 0.9503, 0.304], ["Al", 0.4467, 0.2862, 0.8146], ["N", 0.608, 0.3754, 0.4564], ["Al", 0.185, 0.954, 0.4616], ["Al", 0.9777, 0.9128, 0.5468], ["N", 0.2507, 0.409, 0.5721], ["N", 0.5129, 0.0499, 0.4931], ["N", 0.8884, 0.717, 0.3807], ["Al", 0.1002, 0.1734, 0.802], ["N", 0.0634, 0.2048, 0.4801], ["O", 0.8727, 0.286, 0.2246], ["O", 0.6764, 0.863, 0.641], ["O", 0.6496, 0.2057, 0.7228], ["N", 0.3836, 0.7528, 0.4217], ["Al", 0.1726, 0.6141, 0.6455], ["Al", 0.7697, 0.9549, 0.8014], ["O", 0.4934, 0.1742, 0.3725], ["N", 0.1096, 0.5677, 0.7923], ["N", 0.3911, 0.4577, 0.4777], ["Al", 0.2537, 0.3185, 0.2583], ["Al", 0.3431, 0.1614, 0.3945], ["N", 0.6913, 0.1108, 0.5717], ["N", 0.2822, 0.2396, 0.6523], ["Al", 0.876, 0.7144, 0.4551], ["Al", 0.5049, 0.0756, 0.5647], ["Al", 0.4317, 0.5247, 0.5442], ["O", 0.9484, 0.0227, 0.8258], ["O", 0.13, 0.0839, 0.5647], ["N", 0.7157, 0.9496, 0.4537], ["N", 0.825, 0.935, 0.5446], ["N", 0.4748, 0.2294, 0.5615], ["Al", 0.4076, 0.8577, 0.4809], ["Al", 0.0708, 0.3996, 0.3235], ["Al", 0.5662, 0.5186, 0.45], ["O", 0.2223, 0.4455, 0.2243], ["O", 0.8295, 0.5704, 0.8522], ["Al", 0.9624, 0.5885, 0.3571], ["N", 0.5505, 0.6212, 0.3913], ["N", 0.0966, 0.27, 0.7449], ["N", 0.996, 0.7714, 0.578], ["O", 0.8205, 0.4295, 0.3888], ["O", 0.6529, 0.0056, 0.2505], ["O", 0.6348, 0.6036, 0.7298], ["Al", 0.137, 0.4779, 0.5501], ["O", 0.8379, 0.9293, 0.743], ["H", 0.2902, 0.1208, 0.2398], ["H", 0.1289, 0.4238, 0.2142], ["H", 0.2143, 0.1446, 0.1906], ["H", 0.3754, 0.951, 0.2502], ["H", 0.2454, 0.2397, 0.8778], ["H", 0.6499, 0.9968, 0.9164], ["H", 0.4863, 0.8987, 0.927], ["H", 0.3156, 0.6027, 0.9097]]}, "structure_after_r2scan": {"lattice_angstrom": [[11.0, 0.0, 0.0], [-5.5, 9.526, 0.0], [0.0, 0.0, 26.448]], "sites_fractional": [["Mo", 0.2581, 0.7588, 0.0637], ["S", 0.9248, 0.4244, 0.0041], ["S", 0.927, 0.4289, 0.1225], ["Mo", 0.4284, 0.0936, 0.0628], ["S", 0.0924, 0.7569, 0.0032], ["S", 0.0909, 0.7598, 0.1217], ["Mo", 0.2599, 0.2597, 0.0623], ["S", 0.9245, 0.9249, 0.0027], ["S", 0.9276, 0.9233, 0.121], ["Mo", 0.4259, 0.5924, 0.0639], ["S", 0.092, 0.2589, 0.0038], ["S", 0.0928, 0.2575, 0.1218], ["Mo", 0.5912, 0.9238, 0.0652], ["S", 0.2588, 0.5922, 0.0049], ["S", 0.2584, 0.593, 0.1224], ["Mo", 0.5931, 0.4261, 0.063], ["S", 0.2616, 0.0937, 0.0029], ["S", 0.2595, 0.0903, 0.1193], ["Mo", 0.7588, 0.7583, 0.0623], ["S", 0.4271, 0.4278, 0.0038], ["S", 0.4258, 0.4246, 0.1224], ["Mo", 0.9271, 0.0908, 0.0631], ["S", 0.5907, 0.7598, 0.0052], ["S", 0.5938, 0.7572, 0.1233], ["Mo", 0.7601, 0.2605, 0.0644], ["S", 0.4256, 0.9246, 0.0059], ["S", 0.4241, 0.9258, 0.1233], ["Mo", 0.9251, 0.5922, 0.0627], ["S", 0.5955, 0.2603, 0.0041], ["S", 0.5926, 0.26, 0.1228], ["Mo", 0.092, 0.9244, 0.0611], ["S", 0.7587, 0.592, 0.0032], ["S", 0.7592, 0.593, 0.122], ["Mo", 0.0916, 0.4252, 0.0634], ["S", 0.758, 0.0913, 0.006], ["S", 0.7614, 0.0918, 0.1232], ["N", 0.9042, 0.0931, 0.6433], ["Al", 0.2165, 0.1938, 0.7192], ["Al", 0.2629, 0.3935, 0.6402], ["O", 0.4045, 0.9849, 0.7066], ["Al", 0.2826, 0.1274, 0.5966], ["N", 0.9826, 0.8858, 0.474], ["N", 0.3557, 0.6103, 0.8756], ["Al", 0.7904, 0.3604, 0.2618], ["O", 0.9438, 0.461, 0.3048], ["O", 0.0112, 0.3082, 0.3867], ["O", 0.6401, 0.6595, 0.913], ["O", 0.967, 0.2978, 0.563], ["Al", 0.4942, 0.7199, 0.6628], ["Al", 0.8275, 0.9273, 0.6774], ["Al", 0.4991, 0.4304, 0.6969], ["N", 0.5723, 0.8947, 0.3364], ["O", 0.1851, 0.9586, 0.3853], ["O", 0.7699, 0.4102, 0.5759], ["Al", 0.0858, 0.6263, 0.466], ["Al", 0.9662, 0.8978, 0.7768], ["O", 0.8024, 0.4035, 0.766], ["Al", 0.2392, 0.6777, 0.3656], ["N", 0.9013, 0.5707, 0.4837], ["O", 0.432, 0.5331, 0.663], ["Al", 0.9292, 0.5681, 0.8013], ["Al", 0.7571, 0.995, 0.5963], ["N", 0.5841, 0.3442, 0.6626], ["N", 0.3068, 0.9539, 0.5975], ["Al", 0.3558, 0.4614, 0.838], ["Al", 0.7697, 0.3985, 0.4541], ["O", 0.0766, 0.6007, 0.401], ["O", 0.8843, 0.0114, 0.2272], ["Al", 0.5579, 0.8147, 0.3969], ["N", 0.3443, 0.5456, 0.7784], ["N", 0.2006, 0.1399, 0.23], ["Al", 0.9665, 0.7205, 0.6465], ["Al", 0.1662, 0.7938, 0.5622], ["N", 0.1413, 0.4433, 0.6747], ["Al", 0.2092, 0.9105, 0.3151], ["O", 0.3907, 0.8488, 0.8061], ["N", 0.9281, 0.7232, 0.7728], ["O", 0.7042, 0.4489, 0.2395], ["O", 0.8128, 0.2612, 0.47], ["O", 0.456, 0.7193, 0.2397], ["Al", 0.0777, 0.1967, 0.3671], ["O", 0.5592, 0.5138, 0.5722], ["O", 0.5215, 0.7922, 0.7254], ["Al", 0.9045, 0.0056, 0.459], ["Al", 0.3358, 0.5693, 0.2662], ["O", 0.1287, 0.7413, 0.6687], ["O", 0.139, 0.7335, 0.3256], ["N", 0.2455, 0.5338, 0.3302], ["N", 0.3723, 0.9964, 0.2811], ["Al", 0.2404, 0.2686, 0.4586], ["N", 0.6435, 0.7546, 0.8218], ["O", 0.1271, 0.0465, 0.7606], ["O", 0.674, 0.2271, 0.3058], ["Al", 0.4681, 0.203, 0.4901], ["O", 0.8474, 0.5616, 0.6788], ["N", 0.2046, 0.8084, 0.4922], ["Al", 0.3323, 0.5884, 0.4644], ["N", 0.0715, 0.228, 0.299], ["O", 0.6719, 0.6955, 0.2895], ["Al", 0.6907, 0.6407, 0.3524], ["Al", 0.6843, 0.0825, 0.4919], ["Al", 0.9116, 0.5727, 0.554], ["Al", 0.279, 0.6577, 0.8155], ["Al", 0.1592, 0.4564, 0.7499], ["Al", 0.554, 0.7366, 0.883], ["N", 0.1358, 0.4941, 0.481], ["Al", 0.9976, 0.3206, 0.4539], ["O", 0.692, 0.6681, 0.4769], ["Al", 0.5175, 0.0038, 0.8424], ["Al", 0.6366, 0.3126, 0.3569], ["Al", 0.5335, 0.6648, 0.7668], ["Al", 0.3063, 0.8718, 0.6578], ["Al", 0.7964, 0.1031, 0.2206], ["O", 0.9628, 0.0244, 0.3899], ["N", 0.2496, 0.262, 0.8413], ["N", 0.557, 0.9152, 0.8988], ["Al", 0.0244, 0.0551, 0.2656], ["N", 0.5203, 0.1694, 0.8284], ["Al", 0.6801, 0.2249, 0.7875], ["Al", 0.8062, 0.6639, 0.7221], ["Al", 0.6885, 0.5996, 0.8582], ["N", 0.0924, 0.5977, 0.5794], ["N", 0.2911, 0.1308, 0.4636], ["Al", 0.0717, 0.2093, 0.5531], ["Al", 0.5532, 0.0358, 0.3017], ["N", 0.4037, 0.276, 0.7441], ["N", 0.4059, 0.4434, 0.2811], ["Al", 0.9799, 0.2557, 0.6816], ["Al", 0.6531, 0.7987, 0.5043], ["O", 0.5172, 0.4542, 0.8368], ["Al", 0.8124, 0.2744, 0.5944], ["N", 0.4547, 0.709, 0.5169], ["Al", 0.5058, 0.9348, 0.7505], ["Al", 0.3732, 0.465, 0.3524], ["O", 0.8542, 0.3126, 0.66], ["O", 0.3465, 0.7344, 0.6451], ["O", 0.6331, 0.4632, 0.3335], ["N", 0.665, 0.0422, 0.7959], ["Al", 0.9968, 0.8928, 0.3686], ["Al", 0.6002, 0.8247, 0.2772], ["Al", 0.59, 0.3809, 0.5928], ["Al", 0.7576, 0.3744, 0.6961], ["O", 0.8833, 0.8035, 0.6731], ["Al", 0.4789, 0.1838, 0.705], ["Al", 0.5979, 0.5018, 0.2705], ["N", 0.2665, 0.2817, 0.3851], ["O", 0.0562, 0.9389, 0.3042], ["Al", 0.4341, 0.2723, 0.8145], ["N", 0.5913, 0.3644, 0.4561], ["Al", 0.1699, 0.9428, 0.4617], ["Al", 0.9614, 0.8997, 0.5466], ["N", 0.2366, 0.3968, 0.5715], ["N", 0.4974, 0.0388, 0.4926], ["N", 0.8717, 0.7052, 0.3806], ["Al", 0.0861, 0.1605, 0.802], ["N", 0.0481, 0.1932, 0.4797], ["O", 0.859, 0.2799, 0.2229], ["O", 0.6608, 0.8476, 0.6402], ["O", 0.6352, 0.1915, 0.7227], ["N", 0.3684, 0.7421, 0.4207], ["Al", 0.1569, 0.6001, 0.6455], ["Al", 0.7572, 0.9409, 0.8015], ["O", 0.4768, 0.1647, 0.3707], ["N", 0.0979, 0.556, 0.7927], ["N", 0.3755, 0.4474, 0.4769], ["Al", 0.2343, 0.3076, 0.2589], ["Al", 0.3277, 0.1513, 0.3943], ["N", 0.6758, 0.0975, 0.571], ["N", 0.2633, 0.2248, 0.6521], ["Al", 0.8593, 0.702, 0.4551], ["Al", 0.489, 0.0627, 0.5644], ["Al", 0.4177, 0.5139, 0.5437], ["O", 0.9354, 0.009, 0.826], ["O", 0.1144, 0.071, 0.5643], ["N", 0.6988, 0.9378, 0.4528], ["N", 0.8101, 0.9245, 0.5429], ["N", 0.4582, 0.216, 0.5615], ["Al", 0.3923, 0.8467, 0.4804], ["Al", 0.0529, 0.3887, 0.3238], ["Al", 0.5502, 0.5078, 0.4491], ["O", 0.2029, 0.4339, 0.2241], ["O", 0.8178, 0.5546, 0.8537], ["Al", 0.9454, 0.5779, 0.357], ["N", 0.5354, 0.6098, 0.39], ["N", 0.0826, 0.2577, 0.745], ["N", 0.9796, 0.7579, 0.5775], ["O", 0.803, 0.417, 0.3882], ["O", 0.6351, 0.995, 0.2469], ["O", 0.6221, 0.5913, 0.7297], ["Al", 0.122, 0.4653, 0.5499], ["O", 0.8245, 0.9155, 0.7431], ["H", 0.272, 0.11, 0.2408], ["H", 0.1078, 0.4116, 0.2161], ["H", 0.1951, 0.1323, 0.1918], ["H", 0.3552, 0.9383, 0.2488], ["H", 0.2329, 0.2271, 0.8778], ["H", 0.6506, 0.9875, 0.9144], ["H", 0.4879, 0.8936, 0.9279], ["H", 0.3047, 0.5895, 0.9094]]}, "definitions": "The barrier for holes is the channel's valence edge less the insulator's, and that for electrons is the insulator's conduction edge less the channel's. By our own rule, the glass's valence edge passes over one filled level for every 20 anions, which in oxides usually puts it 0.2 to 0.7 eV under the highest, and with nitrogen can put it further. Its conduction edge passes over up to as many empty levels that are spread over fewer than ten atoms.", "run_times": ["r²SCAN and HSE06 on the channel in our DFT code, 2 runs (3 to 12 atoms): 8 to 30 s each on 16 vCPUs (AMD EPYC, Intel Xeon).", "melt, quench and vibrations of the glass with PET-MAD, 6 runs (132 atoms): 2,852 to 2,933 s each on 4 vCPUs (AMD EPYC).", "r²SCAN relaxation of the glass in our DFT code, 6 runs (132 atoms): 133 to 817 s each on 16 vCPUs (AMD EPYC, Intel Xeon).", "levels of the glass in our DFT code, once with HSE06 and twice with dielectric-dependent PBE0, 6 runs (132 atoms): 118 to 254 s each on 16 vCPUs (AMD EPYC, Intel Xeon).", "melt and quench of the film with PET-MAD, 16 runs (163 atoms): 1,127 to 2,850 s each on 4 vCPUs (AMD EPYC, Intel Xeon).", "relaxation of the sheet on the film with PET-MAD and D3, 16 runs (199 atoms): 356 to 459 s each on 4 vCPUs (Intel Xeon).", "r²SCAN+rVV10 relaxation of the stack in our DFT code, 16 runs (199 atoms): 49 to 370 s each on 16 vCPUs (AMD EPYC, Intel Xeon)."]}